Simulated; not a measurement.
{"formula": "PrZnSbO", "space_group": "P4/nmm", "property": "phonon spectrum", "method": {"name": "harmonic phonons by finite displacements in r²SCAN", "program": "Our DFT code for the forces and phonopy 4.13 for the interpolation, with our own scripts for the force constants and sums", "known_error": "In our tests of r²SCAN on insulators without moments, the highest optical frequency at Γ, without any longitudinal shift, was typically 1.3% from the measured one (91 crystals) and the entropy at 298 K 1.2% (62), with nine in ten within about 6 and 4%, but one soft polar mode was 30% too low."}, "notes": ["The force constants are from frozen waves at 7 distinct wavevectors, on a superlattice that is at least 11 Å across.", "The LO–TO splitting is from Born charges and ε∞ found by perturbation theory in our DFT code with r²SCAN.", "The optical frequencies at Γ are without the shift of the longitudinal modes.", "The sums over the modes are given whether or not the crystal survives to each temperature, and leave out anharmonicity and thermal expansion.", "The sums also lack the part of the 4f electrons that are held in the core.", "An instability between the calculated wavevectors could be missed, as could a weak one to a uniform strain.", "The Debye temperature is that of a Debye spectrum with the same mean frequency, and can lie far from the usual one, which rests on the sound waves.", "The dispersion's lines are in the reciprocal axes of the conventional cell, and run from Γ up to the wave that doubles the primitive cell. A point with * is interpolated, which is least sure for the lowest branches, and can make a real mode imaginary. At ζ = 0 the longitudinal modes have their shift for that direction.", "Our tests of these vibrations against measurement had no crystal with a partly filled 4f shell in the core.", "The values leave out spin–orbit coupling.", "The remaining notes are on the crystal's structure and ground state.", "Pr is calculated as trivalent, with its 4f electrons held in the core, so their moment and levels are left out. Its PAW file is pslibrary's, regenerated with an added f projector that was set by agreement with VASP.", "Pr's filled 4f level can really lie above the anions' bands, and narrow the gap greatly.", "The ground state's band edges weren't searched for again with spin–orbit coupling, so its gap with that may be too wide. The ground state's two gaps alone don't show whether spin–orbit coupling has inverted the bands.", "With spin–orbit coupling a gap in r²SCAN is usually too narrow, unless the bands are inverted, so it needn't be nearer the real one than the gap without.", "The ground state's values with spin–orbit coupling are our DFT code's without it, plus the changes that VASP finds in r²SCAN, since our DFT code can't add it with our PAW files that hold 4f electrons in the core."], "caution": "The crystal's structure or ground state is in some doubt; see the notes after the results.", "structure": {"origin_choice": 2, "cell": {"a": 4.198, "c": 9.61}, "sites": [["Pr", "2c", 0.25, 0.25, 0.3811], ["Zn", "2a", 0.75, 0.25, 0], ["Sb", "2c", 0.25, 0.25, 0.821], ["O", "2b", 0.75, 0.25, 0.5]], "relaxed_in": "r²SCAN", "starting_structure": "a calculated one from the Materials Project"}, "values": {"has_imaginary_modes": false, "highest_frequency_cm-1": 509, "optical_frequencies_at_gamma_cm-1": [54, 54, 55, 55, 75, 119, 125, 125, 130, 130, 146, 155, 155, 173, 196, 320, 320, 329, 405, 436, 436], "highest_longitudinal_frequency_at_gamma_cm-1": 504, "frequencies_at_zone_boundary_cm-1": {"Z": [18, 18, 37, 37, 58, 61, 69, 69, 120, 121, 121, 131, 131, 150, 155, 155, 173, 209, 321, 321, 328, 436, 436, 504], "X": [46, 46, 51, 51, 86, 86, 103, 103, 109, 109, 144, 144, 149, 149, 168, 168, 188, 188, 336, 336, 383, 383, 446, 446], "R": [46, 46, 56, 56, 77, 77, 103, 103, 110, 110, 144, 144, 152, 152, 169, 169, 187, 187, 330, 330, 382, 382, 452, 452], "M": [48, 48, 83, 83, 101, 101, 104, 104, 117, 117, 132, 132, 159, 159, 181, 181, 197, 197, 296, 296, 306, 306, 509, 509], "A": [50, 50, 82, 82, 101, 101, 105, 105, 116, 116, 134, 134, 160, 160, 183, 183, 195, 195, 298, 298, 306, 306, 504, 504]}, "dispersion_cm-1": {"(ζ, 0, 0)": {"ζ = 0": [0, 0, 0, 54, 54, 55, 57, 75, 119, 125, 125, 130, 146, 153, 155, 155, 173, 196, 320, 329, 384, 405, 436, 436], "ζ = 1/8*": [19, 20, 41, 58, 60, 61, 64, 77, 118, 123, 131, 134, 147, 155, 156, 157, 169, 192, 325, 328, 389, 395, 432, 443], "ζ = 1/4*": [30, 42, 60, 61, 63, 74, 76, 95, 117, 118, 134, 144, 152, 153, 156, 160, 173, 185, 326, 338, 365, 415, 422, 451], "ζ = 3/8*": [37, 51, 57, 57, 70, 89, 90, 105, 112, 115, 138, 143, 149, 154, 165, 166, 184, 185, 329, 347, 359, 404, 433, 453], "ζ = 1/2": [46, 46, 51, 51, 86, 86, 103, 103, 109, 109, 144, 144, 149, 149, 168, 168, 188, 188, 336, 336, 383, 383, 446, 446]}, "(ζ, ζ, 0)": {"ζ = 0": [0, 0, 0, 54, 54, 55, 57, 75, 119, 125, 125, 130, 146, 153, 155, 155, 173, 196, 320, 329, 384, 405, 436, 436], "ζ = 1/8*": [27, 35, 48, 61, 62, 71, 71, 78, 112, 128, 137, 138, 146, 153, 158, 158, 169, 189, 313, 330, 379, 412, 421, 454], "ζ = 1/4*": [46, 55, 65, 69, 76, 86, 93, 100, 104, 128, 137, 145, 148, 159, 163, 166, 179, 180, 302, 325, 348, 381, 460, 480], "ζ = 3/8*": [46, 53, 80, 80, 90, 95, 100, 102, 113, 123, 133, 136, 156, 159, 177, 181, 187, 191, 296, 313, 317, 330, 496, 501], "ζ = 1/2": [48, 48, 83, 83, 101, 101, 104, 104, 117, 117, 132, 132, 159, 159, 181, 181, 197, 197, 296, 296, 306, 306, 509, 509]}, "(0, 0, ζ)": {"ζ = 0": [0, 0, 0, 54, 54, 55, 55, 91, 119, 125, 125, 130, 130, 146, 155, 155, 173, 209, 320, 320, 329, 436, 436, 504], "ζ = 1/8*": [6, 6, 16, 49, 49, 60, 60, 88, 119, 124, 124, 130, 130, 147, 155, 155, 173, 209, 320, 320, 329, 436, 436, 504], "ζ = 1/4*": [12, 12, 31, 43, 43, 65, 65, 82, 119, 123, 123, 131, 131, 148, 155, 155, 173, 209, 321, 321, 329, 436, 436, 504], "ζ = 3/8*": [16, 16, 39, 39, 46, 68, 68, 72, 120, 122, 122, 131, 131, 149, 155, 155, 173, 209, 321, 321, 328, 436, 436, 504], "ζ = 1/2": [18, 18, 37, 37, 58, 61, 69, 69, 120, 121, 121, 131, 131, 150, 155, 155, 173, 209, 321, 321, 328, 436, 436, 504]}}, "density_of_states": {"bin_width_cm-1": 40, "percent_of_modes": [2, 18, 19, 21, 14, 0, 0, 4, 8, 3, 3, 4, 2]}, "mean_frequency_cm-1": 183, "mean_frequency_by_element_cm-1": {"Pr": 126, "Zn": 120, "Sb": 110, "O": 374}, "debye_temperature_of_the_mean_frequency_K": 350, "widest_gap_cm-1": 87, "branch_groups": [{"branches": 18, "range_cm-1": [0, 209], "kinetic_energy_percent": {"Sb": 33, "Zn": 33, "Pr": 32}}, {"branches": 6, "range_cm-1": [296, 509], "kinetic_energy_percent": {"O": 97}}], "zero_point_energy_meV_per_atom": 34.0, "vibrational_free_energy_meV_per_atom": {"50 K": 33, "100 K": 28, "200 K": 7, "298 K": -24, "600 K": -163, "1000 K": -405}, "vibrational_entropy_J_per_K_mol_atoms": {"50 K": 5.0, "100 K": 13.5, "200 K": 26.3, "298 K": 35.0, "600 K": 51.7, "1000 K": 64.2}, "isochoric_heat_capacity_J_per_K_mol_atoms": {"50 K": 8.7, "100 K": 15.5, "200 K": 21.0, "298 K": 22.9, "600 K": 24.4, "1000 K": 24.7}, "isochoric_specific_heat_at_298_K_J_per_g_K": 0.266, "mean_on_site_force_constant_N_per_m": {"Pr": 164, "Zn": 64, "Sb": 105, "O": 138}, "rms_displacement_along_one_axis_at_298_K_Å": {"Pr": 0.084, "Zn": 0.127, "Sb": 0.107, "O": 0.089}, "rms_displacement_along_one_axis_at_0_K_Å": {"Pr": 0.034, "Zn": 0.052, "Sb": 0.041, "O": 0.057}, "rms_displacement_by_axis_at_298_K_Å": {"Pr": {"c": 0.091, "perpendicular to c": 0.08}, "Zn": {"c": 0.136, "perpendicular to c": 0.121}, "Sb": {"c": 0.104, "perpendicular to c": 0.108}, "O": {"c": 0.1, "perpendicular to c": 0.083}}}, "ground_state": {"method": "r²SCAN", "program": "our DFT code", "energy_above_hull_meV_per_atom": 0, "magnetic_order_without_4f_moments": "none"}, "notes_on_the_results": {"notes": ["The zone's boundary is listed only where a wave doubles the cell. The softest mode there has 62% of its kinetic energy on Pr and 25% on Sb, and moves the atoms mostly perpendicular to c.", "The remaining notes are on the crystal's structure and ground state.", "Without spin–orbit coupling, a narrow gap in r²SCAN of a compound of Sb, Te, Hg or Tl can be too wide as well as too narrow."]}, "run_times": {"this_property": ["Our DFT code, r²SCAN single point (8 atoms, 512 k-points): 17 s on 4 vCPUs (AMD EPYC).", "Our DFT code, r²SCAN single point, 30 runs: from 18 s (8 atoms, 512 k-points) to 1.9 min (32 atoms, 128 k-points) on 16 vCPUs (AMD EPYC), summing to 27 min.", "Our DFT code, r²SCAN DFPT permittivity and Born charges with their ground state (8 atoms, 256 k-points, 1,024-point k-mesh for the field's response in a reduced basis, 2,048-point k-mesh for the sum of the electric susceptibility): 2.9 min on 4 vCPUs (AMD EPYC 9R45).", "phonopy, phonon spectrum and thermal properties from given force constants (8 atoms): 2 s on 4 vCPUs (AMD EPYC).", "phonopy, phonon density of states from given force constants (8 atoms): 2 s on 4 vCPUs (AMD EPYC).", "phonopy, phonon dispersion from given force constants (8 atoms): 2 s on 4 vCPUs (AMD EPYC).", "Together these used 7.4 vCPU-hours."]}}